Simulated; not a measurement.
{"formula": "Ca3Au4Ge2", "space_group": "C2/m", "property": "relaxed structure and formation energy", "method": {"name": "r²SCAN", "program": "our DFT code", "known_error": "On alloys and other crystals with few anions or none in our tests, it missed measured formation enthalpies by 0.05 eV per atom and volumes by 1.5% on average. Its competing phases and elements may have used any of our builds. Put on one zero, their energies agreed within 0.13 meV per atom in nine of ten, but about one magnetic run in fifty ended in another state."}, "notes": ["A learned potential took the relaxation's first steps, and DFT finished it. No distortion of lower symmetry was looked for, except any that an order of spins or orbitals brings, so the crystal may be unstable against one.", "The values with spin–orbit coupling rest on a further run, with no atom moved. All the others leave it out. In our tests on six compounds, our DFT code and VASP differed by 0.01 eV per atom on average in the coupling's effect on the formation energy.", "The hull is built from a list of measured and predicted phases of these elements, in the same method. Most of those were relaxed by a learned potential and then loosely by DFT, which in a few left the potential's cell as it was.", "In our tests the cohesive energies of 22 transition metals missed by 0.4 eV per atom on average, and a compound carries its elements' errors in proportion.", "The states at the Fermi level are averaged over about 0.1 eV.", "A label such as Ca1 counts that element's sites, in the structure's order.", "The formation energy is relative to fcc Ca, fcc Au and diamond Ge.", "Our list of phases has no other structure of this formula, so none was compared."], "values": {"formation_energy_eV_per_atom": -0.74, "energy_above_hull_meV_per_atom": 40, "cohesive_energy_eV_per_atom": 3.82, "band_gap_eV": 0.0, "states_at_fermi_level_per_eV_per_atom": 0.44, "unenhanced_sommerfeld_coefficient_mJ_per_K2_per_mol_of_atoms": 1.04, "density_g_per_cm3": 8.92, "volume_Å3_per_atom": 21.79, "magnetic_order": "none", "formation_energy_with_spin_orbit_eV_per_atom": -0.754, "band_gap_with_spin_orbit_eV": 0.0, "states_at_fermi_level_with_spin_orbit_per_eV_per_atom": 0.41, "dimensions_of_bonding": 3, "is_polar": false, "nearest_neighbours_Å": {"Au–Ge": 2.57, "Ca–Au": 3.08}, "neighbours": {"Ca1": "8 Au (4 at 3.14, 2 at 3.30 and 2 at 3.37 Å), 4 Ge at 3.47 Å and 2 Ca at 3.73 Å", "Ca2": "8 Au at 3.08 to 3.26 Å, 4 Ge (1 at 3.12, 2 at 3.17 and 1 at 3.25 Å) and 2 Ca at 3.50 and 3.73 Å", "Au1": "3 Ge (2 at 2.57 and 1 at 2.85 Å), 1 Au at 2.92 Å and 6 Ca at 3.19 to 3.37 Å", "Au2": "1 Ge at 2.57 Å, 2 Au at 2.78 Å and 6 Ca (2 at 3.08, 3 at 3.14 and 1 at 3.30 Å)", "Ge": "4 Au (3 at 2.57 and 1 at 2.85 Å) and 6 Ca at 3.12 to 3.47 Å"}, "shortest_distances_of_other_pairs_Å": {"Ge–Ge": 3.81}, "lowest_mixture_of_other_formulas": [{"formula": "CaAuGe", "space_group": "Pnma", "share_of_atoms": 0.667, "formation_energy_eV_per_atom": -0.788, "structure_is_from": "the Materials Project"}, {"formula": "CaAu2", "space_group": "Imma", "share_of_atoms": 0.333, "formation_energy_eV_per_atom": -0.763, "structure_is_from": "the Materials Project"}], "energy_above_that_mixture_meV_per_atom": 40}, "structure": {"cell": {"a": 10.68, "b": 4.54, "c": 8.784, "beta": 112.94}, "sites": [["Ca", "2a", 0, 0, 0], ["Ca", "4i", 0.3562, 0, 0.3142], ["Au", "4i", 0.0917, 0, 0.4127], ["Au", "4i", 0.2822, 0, 0.9316], ["Ge", "4i", 0.3499, 0, 0.6812]], "relaxed_in": "r²SCAN", "before_relaxation": {"source": "a calculated one from the Alexandria database", "space_group": "C2/m", "cell": {"a": 10.746, "b": 4.596, "c": 8.883, "beta": 113.11}, "sites": [["Ca", "2a", 0, 0, 0], ["Ca", "4i", 0.3564, 0, 0.3132], ["Au", "4i", 0.0918, 0, 0.4129], ["Au", "4i", 0.2823, 0, 0.9312], ["Ge", "4i", 0.3499, 0, 0.6807]]}}, "notes_on_the_results": {"notes": ["The relaxed crystal is itself among the listed phases, one from Alexandria.", "No lower state came from starting with parallel or opposed spins."]}, "run_times": {"relaxation_and_ground_state": ["The learned potential PET-MAD, first guess at the structure, which DFT may not use (9 atoms): 14 s on 4 vCPUs (AMD EPYC).", "Our DFT code, r²SCAN single point, 3 runs (9 atoms): from 13 s to 16 s (both of those: 192 k-points, light settings) on 4 vCPUs (AMD EPYC), summing to 44 s.", "Our DFT code, r²SCAN single point, 9 runs: from 9 s (9 atoms, 192 k-points, spin-polarised, light settings) to 21 s (18 atoms, 96 k-points, spin-polarised, light settings) on 16 vCPUs (AMD EPYC), summing to 2.2 min.", "Our DFT code, r²SCAN relaxation (9 atoms, 192 k-points, 5 steps): 12 s on 16 vCPUs (AMD EPYC).", "Our DFT code, r²SCAN single point with band energies (9 atoms, 240 k-points, bands at 314 k-points): 25 s on 16 vCPUs (AMD EPYC).", "Our DFT code, r²SCAN single point with density of states (9 atoms, 98 k-points, 784-point k-mesh for the density of states): 13 s on 16 vCPUs (AMD EPYC).", "Our DFT code, r²SCAN+SOC single point with density of states (9 atoms, 98 k-points, 784-point k-mesh for the density of states): 38 s on 16 vCPUs (AMD EPYC).", "Together these used 62 vCPU-minutes."]}}